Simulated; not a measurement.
{"material": "amorphous SiO₂/largely crystalline HfO₂ with an oxide layer of Ba, at 3.6×10¹⁴ cations/cm²", "family": "thinner and thicker dipole layers between amorphous silica and largely crystalline hafnia", "design": {"dopant": "Ba", "codopant": null, "share": 50, "cations": 4}, "added_cations_1e14_per_cm2": {"Ba": 3.63}, "method": "Learned potentials made this structure. NEP89 quenched the two films, and PET-MAD relaxed them, and then, with every mass set to 25 u, melted the middle of the stack at 5000 K, held it at 3200 K for 4.5 ps, cooled it to 1400 K in 9 ps and then to 100 K, and relaxed it. r²SCAN at 500 eV (PAW, Γ point, dipole correction) then relaxed it for up to 12 steps, towards 0.12 eV/Å. Atoms tagged 0 stayed where the potentials put them, and those tagged 2 moved as one body. The undoped stacks' and crystalline oxides' values were calculated beforehand in the DFT code, with the same PAW files. A threshold shift is the vacuum step of a blank, which is the same stack with a layer of HfO₂, less this stack's. The blank's layer has as many cations as this one. What HSE06 adds to the blank is taken from a blank with eight. No cell was tested for whether bonds still join the silica to the hafnia.", "check_against_measurements": "At this dose the method failed its check. With La, Al and Y, mean shifts from the blank were 0.165 V off, where predicting no shift gives 0.166, though the three came out in the measured order. From the stack with no layer, which wasn't the check's zero, they were 0.05 V off. The measured values were interpolated or scaled from other doses, and the other elements and quantities are unchecked at this one. No measured shift was compared for Ba.", "limits": "There is no silicon channel, gate metal or fixed charge, and the layer was put at the interface by hand. The potentials have no explicit long-range electrostatics. PET-MAD's energies favour large dipoles more than r²SCAN's do, so it probably exaggerates differences between layers. The slab's free faces can set its gap. The melt's height is fixed by an assumed volume for each oxide, which the added thickness mostly repeats.", "note": "This is one small glass. Its step scatters from glass to glass by 0.6 to 1.2 V, depending on the layer, so only the mean of many is a prediction. A state's shares are as the DFT code divides it among the atoms, and another division would give other shares.", "zero_of_the_shifts": "The blank only adds HfO₂ to HfO₂, which should shift nothing, yet its vacuum step lies 0.21 ± 0.05 V from that of the stack with no layer, for an unknown cause. So the zero of these shifts is unsure by about that much, and those from the blank were mostly more negative than the measured ones.", "threshold_shift_of_all_cells_V": {"mean": -0.871, "standard_error": 0.087, "cells": 127, "mean_from_the_stack_with_no_layer": -0.658}, "r2SCAN": {"vacuum_step_hafnia_less_silica_eV": -1.14, "slab_gap_eV": 4.437, "highest_filled_state_shares": {"O": 0.95, "Si": 0.04, "Hf": 0.0, "Ba": 0.01}, "lowest_empty_state_shares": {"O": 0.46, "Si": 0.01, "Hf": 0.45, "Ba": 0.08}, "threshold_shift_V": -0.459, "largest_force_left_eV_per_angstrom": 0.102, "dopants": {"Ba": {"effective_coordination_number": 4.8, "oxygen_bond_angstrom": 2.651, "share_of_its_oxygens_on_Si": 0.81, "share_of_its_oxygens_on_Hf": 0.29}}, "Si_O_Si_bridges": 44, "oxygens_on_one_Si": 8, "O_O_bonds": 0}, "structure_from_the_learned_potentials": {"cell_angstrom": [10.5, 10.5, 28.0], "elements": "O O Si O O Si O Si Si O O O Si O O O O O O O O O O Si O O O O O Si Si O Si Si O O O O Si O O O O Si Si O Si Si Si O O Si Si O Si O O O Si O O O Si O Si O O Si O O O Si O O Hf O O O Hf O Hf O O O O O O Hf O O Hf O O O O O Hf O Hf O Hf O Hf O Hf Hf O Hf Hf Hf O Hf O O Hf O O Hf O Hf O Hf O O O O O O O O Hf Hf O Hf O O O O Hf O Hf O O O Ba O O Ba Ba O O Ba", "tags": "10111001000001111011110001100110010111100010001010000010110100100001101012122121121112211211112112221122221222212121212211221221111211122221121211111111", "positions_angstrom": [[6.627, 6.827, 11.001], [4.267, 9.809, 8.669], [1.712, 1.721, 12.927], [1.445, 2.204, 11.361], [0.607, 0.536, 13.2], [1.011, 0.326, 6.622], [6.202, 9.382, 6.749], [7.225, 0.113, 11.996], [4.406, 6.244, 7.09], [1.91, 1.123, 5.52], [3.037, 5.492, 7.481], [6.726, 3.792, 5.061], [10.164, 8.204, 6.509], [1.184, 6.798, 9.931], [8.397, 0.304, 13.125], [3.203, 0.998, 13.068], [8.426, 3.517, 11.439], [7.624, 4.59, 7.479], [2.191, 9.331, 10.25], [5.847, 0.125, 12.905], [3.701, 3.601, 11.101], [3.102, 1.322, 9.704], [8.337, 10.475, 7.739], [10.288, 6.881, 9.05], [7.386, 8.302, 8.788], [1.866, 3.748, 9.225], [7.61, 9.22, 11.263], [5.408, 3.419, 7.343], [9.9, 5.67, 8.045], [4.406, 0.15, 13.749], [3.298, 7.65, 13.488], [10.489, 1.35, 7.327], [3.357, 1.663, 6.047], [1.744, 7.97, 10.97], [8.288, 2.269, 6.407], [10.349, 6.265, 13.708], [0.526, 8.255, 11.992], [9.82, 8.898, 14.193], [7.626, 7.828, 10.332], [9.252, 4.658, 5.557], [2.946, 2.609, 7.328], [0.332, 9.541, 5.896], [4.122, 9.03, 13.72], [2.288, 4.052, 7.656], [7.985, 3.82, 6.089], [8.599, 2.178, 9.043], [7.718, 2.669, 10.323], [4.647, 9.438, 7.128], [2.832, 10.346, 9.164], [0.233, 6.815, 5.874], [1.908, 10.267, 7.846], [6.268, 4.406, 8.332], [8.918, 1.454, 7.646], [4.84, 5.424, 5.725], [2.633, 2.744, 10.338], [10.433, 8.205, 8.123], [9.586, 0.714, 15.408], [6.502, 3.664, 9.735], [7.622, 9.087, 7.402], [9.134, 7.077, 10.185], [4.16, 0.255, 6.275], [5.475, 5.844, 8.299], [9.785, 0.062, 13.978], [4.175, 7.852, 6.881], [10.364, 5.351, 6.512], [8.543, 8.26, 6.35], [1.026, 4.237, 6.655], [0.329, 7.769, 13.544], [1.834, 7.841, 14.228], [4.233, 2.712, 5.131], [7.055, 1.313, 10.943], [5.255, 3.833, 5.746], [0.442, 5.958, 17.252], [6.699, 0.747, 22.879], [7.028, 2.44, 18.768], [6.702, 4.247, 22.889], [1.448, 0.745, 22.879], [0.401, 9.436, 17.36], [2.743, 9.488, 22.51], [2.903, 0.806, 18.859], [7.026, 6.001, 18.807], [9.469, 2.495, 21.12], [5.606, 0.673, 19.07], [0.344, 4.287, 19.286], [8.461, 6.01, 17.254], [9.14, 7.747, 22.931], [6.747, 5.994, 20.927], [4.403, 4.249, 17.726], [5.615, 4.262, 19.306], [6.744, 9.497, 20.922], [1.76, 5.984, 18.825], [0.388, 0.792, 19.194], [3.182, 5.957, 17.234], [5.592, 7.725, 19.288], [6.748, 2.503, 20.925], [0.354, 7.67, 19.286], [9.556, 4.247, 17.724], [1.496, 5.991, 20.927], [2.746, 2.491, 22.513], [6.7, 7.748, 22.88], [7.01, 9.466, 18.738], [8.439, 2.58, 17.273], [7.995, 9.494, 22.505], [4.216, 9.49, 21.12], [0.082, 0.745, 21.405], [7.996, 2.493, 22.509], [8.15, 7.744, 19.1], [7.996, 5.994, 22.512], [2.744, 5.989, 22.514], [0.081, 7.744, 21.406], [3.889, 7.741, 22.937], [4.346, 0.84, 17.317], [3.894, 4.239, 22.939], [8.407, 9.321, 17.121], [5.33, 7.741, 21.409], [2.864, 7.725, 19.087], [4.218, 5.991, 21.126], [9.649, 0.786, 17.418], [1.447, 7.741, 22.882], [0.084, 4.244, 21.41], [2.892, 4.244, 19.095], [1.814, 9.549, 18.768], [9.14, 0.741, 22.93], [9.467, 9.495, 21.114], [5.652, 5.984, 17.314], [3.888, 0.736, 22.932], [1.498, 2.501, 20.926], [4.071, 6.386, 14.051], [8.113, 4.254, 19.122], [5.773, 9.17, 17.153], [4.335, 7.706, 17.696], [5.335, 4.243, 21.413], [3.189, 2.626, 17.133], [1.763, 2.497, 18.757], [5.659, 2.595, 17.306], [4.22, 2.494, 21.126], [1.494, 9.492, 20.923], [9.143, 4.242, 22.933], [5.329, 0.741, 21.407], [8.149, 0.681, 18.87], [9.634, 7.735, 17.698], [1.451, 4.244, 22.888], [0.408, 2.626, 17.277], [9.468, 5.994, 21.123], [1.858, 5.057, 15.103], [4.703, 0.574, 15.272], [3.277, 9.444, 17.268], [0.064, 4.564, 11.713], [5.451, 5.001, 12.054], [1.462, 3.038, 13.77], [2.972, 7.388, 11.872], [6.976, 8.826, 14.959]]}, "structure_after_r2SCAN": {"cell_angstrom": [10.5, 10.5, 28.0], "elements": "O O Si O O Si O Si Si O O O Si O O O O O O O O O O Si O O O O O Si Si O Si Si O O O O Si O O O O Si Si O Si Si Si O O Si Si O Si O O O Si O O O Si O Si O O Si O O O Si O O Hf O O O Hf O Hf O O O O O O Hf O O Hf O O O O O Hf O Hf O Hf O Hf O Hf Hf O Hf Hf Hf O Hf O O Hf O O Hf O Hf O Hf O O O O O O O O Hf Hf O Hf O O O O Hf O Hf O O O Ba O O Ba Ba O O Ba", "tags": "10111001000001111011110001100110010111100010001010000010110100100001101012122121121112211211112112221122221222212121212211221221111211122221121211111111", "positions_angstrom": [[6.65, 6.753, 10.964], [4.267, 9.809, 8.669], [1.735, 1.731, 12.938], [1.468, 2.206, 11.369], [0.652, 0.532, 13.223], [1.011, 0.326, 6.622], [6.202, 9.382, 6.749], [7.231, 0.091, 11.929], [4.406, 6.244, 7.09], [1.91, 1.123, 5.52], [3.037, 5.492, 7.481], [6.726, 3.792, 5.061], [10.164, 8.204, 6.509], [1.206, 6.753, 9.871], [8.449, 0.353, 12.996], [3.239, 1.046, 13.099], [8.354, 3.443, 11.477], [7.624, 4.59, 7.479], [2.221, 9.299, 10.222], [5.876, 0.139, 12.867], [3.729, 3.587, 11.096], [3.104, 1.315, 9.706], [8.337, 10.475, 7.739], [10.288, 6.881, 9.05], [7.386, 8.302, 8.788], [1.874, 3.74, 9.227], [7.601, 9.162, 11.269], [5.408, 3.419, 7.343], [9.9, 5.67, 8.045], [4.427, 0.11, 13.69], [3.318, 7.622, 13.384], [10.489, 1.35, 7.327], [3.357, 1.663, 6.047], [1.777, 7.919, 10.897], [8.288, 2.269, 6.407], [10.36, 6.235, 13.617], [0.548, 8.231, 11.892], [9.811, 8.854, 14.031], [7.624, 7.793, 10.319], [9.252, 4.658, 5.557], [2.946, 2.609, 7.328], [0.332, 9.541, 5.896], [4.109, 9.019, 13.523], [2.288, 4.052, 7.656], [7.985, 3.82, 6.089], [8.599, 2.178, 9.043], [7.681, 2.634, 10.307], [4.647, 9.438, 7.128], [2.835, 10.345, 9.158], [0.233, 6.815, 5.874], [1.908, 10.267, 7.846], [6.268, 4.406, 8.332], [8.918, 1.454, 7.646], [4.84, 5.424, 5.725], [2.651, 2.742, 10.336], [10.433, 8.205, 8.123], [9.484, 0.504, 15.373], [6.492, 3.654, 9.727], [7.622, 9.087, 7.402], [9.141, 7.065, 10.183], [4.16, 0.255, 6.275], [5.475, 5.844, 8.299], [9.788, 0.015, 13.893], [4.175, 7.852, 6.881], [10.364, 5.351, 6.512], [8.543, 8.26, 6.35], [1.026, 4.237, 6.655], [0.34, 7.735, 13.43], [1.847, 7.819, 14.115], [4.233, 2.712, 5.131], [7.014, 1.249, 10.841], [5.255, 3.833, 5.746], [0.525, 5.679, 17.211], [6.836, 0.445, 22.828], [7.125, 2.161, 18.726], [6.839, 3.944, 22.838], [1.584, 0.443, 22.829], [0.453, 9.154, 17.292], [2.88, 9.185, 22.46], [3.012, 0.474, 18.832], [7.123, 5.702, 18.749], [9.606, 2.192, 21.069], [5.724, 0.394, 19.08], [0.473, 3.981, 19.222], [8.545, 5.703, 17.215], [9.277, 7.444, 22.881], [6.884, 5.691, 20.876], [4.489, 3.934, 17.682], [5.739, 3.956, 19.241], [6.881, 9.194, 20.871], [1.865, 5.683, 18.773], [0.505, 0.473, 19.151], [3.266, 5.664, 17.186], [5.714, 7.444, 19.213], [6.885, 2.201, 20.874], [0.479, 7.393, 19.218], [9.651, 3.944, 17.68], [1.632, 5.689, 20.876], [2.883, 2.188, 22.462], [6.836, 7.446, 22.83], [7.11, 9.182, 18.716], [8.514, 2.302, 17.232], [8.132, 9.191, 22.455], [4.352, 9.187, 21.069], [0.218, 0.442, 21.355], [8.133, 2.19, 22.459], [8.261, 7.443, 19.067], [8.133, 5.691, 22.462], [2.881, 5.686, 22.464], [0.218, 7.441, 21.356], [4.026, 7.438, 22.886], [4.447, 0.496, 17.333], [4.031, 3.937, 22.888], [8.458, 9.016, 17.088], [5.467, 7.439, 21.359], [2.988, 7.422, 19.042], [4.355, 5.689, 21.076], [9.735, 0.502, 17.394], [1.584, 7.438, 22.832], [0.221, 3.942, 21.359], [3.011, 3.948, 19.055], [1.882, 9.233, 18.705], [9.277, 0.439, 22.88], [9.604, 9.193, 21.063], [5.733, 5.687, 17.27], [4.025, 0.433, 22.882], [1.635, 2.198, 20.875], [4.106, 6.39, 13.999], [8.236, 3.966, 19.088], [5.794, 9.035, 17.154], [4.422, 7.42, 17.642], [5.472, 3.941, 21.363], [3.277, 2.304, 17.123], [1.876, 2.186, 18.706], [5.748, 2.271, 17.271], [4.357, 2.191, 21.075], [1.631, 9.189, 20.872], [9.28, 3.94, 22.882], [5.466, 0.439, 21.356], [8.26, 0.394, 18.831], [9.702, 7.435, 17.661], [1.588, 3.941, 22.837], [0.487, 2.279, 17.25], [9.605, 5.691, 21.072], [1.91, 5.098, 15.017], [4.774, 0.376, 15.239], [3.308, 9.123, 17.188], [0.01, 4.512, 11.662], [5.525, 4.932, 12.088], [1.437, 3.046, 13.766], [2.988, 7.298, 11.785], [7.04, 9.0, 14.944]]}, "run_times": ["melt and quench of 2 cells with the learned potential PET-MAD, 64 runs (152 atoms): 2,449 to 5,325 s each on 4 vCPUs (AMD EPYC, Intel Xeon).", "r²SCAN relaxation, 127 runs (152 atoms): 85 to 1,193 s each on 16 vCPUs (AMD EPYC, Intel Xeon).", "HSE06 single point, 4 runs (152 atoms): 328 to 542 s each on 16 vCPUs (AMD EPYC)."]}